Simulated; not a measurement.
{"formula": "CdBeTe2", "space_group": "P-4m2", "property": "orbital make-up of the electronic states", "method": {"name": "r²SCAN+rVV10, with Löwdin's projections of the states", "program": "our DFT code", "known_error": "In our tests on 61 crystals, our DFT code and VASP agreed within 0.05 eV on a centre and 1 point on a share nine times in ten, but another choice of orbitals often changes a share by 10 to 60% of itself, and typically moves a centre by 0.1 eV, or by 0.3 for an early metal's d and 0.7 for a metal's p."}, "notes": ["Our DFT code projects the states on free atoms' orbitals, made orthogonal by Löwdin's method, and our own script averages over energy, so counts and shares are approximate.", "A shell's centre is the mean energy of the middle 80% of its filled states, over all its element's atoms, and its marks are the means around their 10% and 90% points. Its count includes its share of the bonds, so a formally empty shell has one too.", "In our tests against measurement (in arXiv:1505.05245 and arXiv:2007.11150), r²SCAN put the d states of Zn and Cd 1.6 to 3.2 eV too high.", "Energies are from the valence-band top, and states are counted down to −17 eV. A shell may have gaps between its marks, so its centre is a mean and needn't be a level. Weight in a distant band can pull a mark far out, and the centre too.", "The shares of the highest filled and the lowest empty state are means over any states that are degenerate with them. Those within 0.3 eV can differ, since a flatter band nearby can outweigh that state.", "These states are calculated without spin–orbit coupling, which would split Te 5p.", "The remaining notes are on the crystal's structure and ground state.", "The gap in r²SCAN+rVV10 is typically 20 to 30% too narrow, by our tests.", "With spin–orbit coupling a gap in r²SCAN+rVV10 is usually too narrow, so it needn't be nearer the real one than the gap without."], "caution": "Some of these results are doubtful; see the notes after them.", "structure": {"cell": {"a": 4.233, "c": 6.265}, "sites": [["Cd", "1a", 0, 0, 0], ["Be", "1c", 0.5, 0.5, 0.5], ["Te", "2g", 0, 0.5, 0.2901]], "relaxed_in": "r²SCAN+rVV10", "starting_structure": "a calculated one from the Open Quantum Materials Database"}, "values": {"filled_shells": {"Cd 4d": {"electrons_per_atom": 10.0, "centre_eV": -8.58, "lower_mark_eV": -8.8, "upper_mark_eV": -8.4}, "Te 5s": {"electrons_per_atom": 1.6, "centre_eV": -11.22, "lower_mark_eV": -11.8, "upper_mark_eV": -8.1}, "Te 5p": {"electrons_per_atom": 4.6, "centre_eV": -2.57, "lower_mark_eV": -4.8, "upper_mark_eV": -0.8}}, "shares_within_0.3_eV_of_the_valence_band_top_percent": {"Te 5p": 93, "Cd 4d": 2, "the rest": 4}, "shares_within_0.3_eV_of_the_conduction_band_bottom_percent": {"Te 5p": 27, "Te 5s": 2, "the rest": 71}, "shares_of_the_highest_filled_state_percent": {"Te 5p": 95, "Cd 4d": 3, "the rest": 3}, "shares_of_the_lowest_empty_state_percent": {"Te 5p": 29, "the rest": 71}}, "ground_state": {"method": "r²SCAN+rVV10", "program": "our DFT code", "energy_above_hull_meV_per_atom": 57, "magnetic_order": "none"}, "notes_on_the_results": {"notes": ["The rest of the states lies in shells that aren't named, such as most elements' outer s, or in no orbital, as between the atoms. At the conduction-band bottom it is so large that the named shells are a poor description. Most metals' empty p shells aren't projected on, so their neighbours' counts and shares take in part of that weight.", "The remaining notes are on the crystal's structure and ground state.", "Another structure of this formula, one built by analogy in space group I-42d, lies 39 meV per atom below the crystal."]}, "run_times": {"this_property": ["Our DFT code, r²SCAN+rVV10 single point with density of states (4 atoms, 144 k-points, 1,521-point k-mesh for the density of states): 23 s on 4 vCPUs (AMD EPYC)."]}}